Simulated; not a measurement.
{"formula": "CaMg7Zn5", "space_group": "Imm2", "property": "plasma frequency and Fermi velocity", "method": {"name": "r²SCAN", "program": "The DFT code and BoltzTraP2 26.3.1", "known_error": "In our tests on 28 metals, its plasma frequencies missed the measured ones by 13% in the median and were mostly too high, most of all in the magnets Fe and FeSn, at 1.7 and 2.6 times the measured."}, "notes": ["BoltzTraP2 interpolated the bands from 2702 irreducible k-points. The sums over the Fermi surface are at 300 K, without spin–orbit coupling. The plasma frequency is Drude's, unscreened. All electrons are taken to have one mean free path λ, which isn't calculated. Correlations that make electrons heavier are left out."], "values": {"plasma_frequency_eV": 5.12, "rms_fermi_velocity_1e5_m_per_s": 7.9, "resistivity_times_mean_free_path_1e-16_ohm_m2": 15.8, "lowest_plasma_frequency_eV": 4.79, "highest_plasma_frequency_eV": 5.66, "resistivity_times_mean_free_path_along_best_axis_1e-16_ohm_m2": 13.7, "resistivity_times_mean_free_path_along_worst_axis_1e-16_ohm_m2": 17.5}, "structure": {"cell": {"a": 5.404, "b": 9.592, "c": 9.722}, "sites": [["Ca", "2a", 0, 0, 0], ["Mg", "2a", 0, 0, 0.3393], ["Mg", "2a", 0, 0, 0.6442], ["Mg", "2b", 0, 0.5, 0.2705], ["Mg", "4d", 0, 0.295, 0.4964], ["Mg", "4d", 0, 0.3481, 0.9892], ["Zn", "2b", 0, 0.5, 0.7111], ["Zn", "8e", 0.2495, 0.2561, 0.7434]], "relaxed_in": "r²SCAN", "starting_structure": "a calculated one from the Alexandria database"}, "ground_state": {"method": "r²SCAN", "program": "dft", "energy_above_hull_meV_per_atom": 10, "magnetic_order": "none"}, "notes_on_the_results": {"notes": ["The plasma frequency is 5.66 eV along a, 4.84 along c and 4.79 along b, with a root mean square of 5.12. On their own k-mesh, these sums have 0.31 states per eV and atom at the Fermi level.", "The resistivity times λ is 13.7 × 10⁻¹⁶ Ω m² along a, 16.9 along c and 17.5 along b, with a harmonic mean of 15.8."]}, "run_times": {"this_property": ["r²SCAN single point with band energies, 10 runs (13 atoms, 160 k-points): from 13 s (bands at 59 k-points) to 74 s (bands at 991 k-points) on 16 vCPUs (AMD EPYC), summing to 7.0 min.", "BoltzTraP2, band interpolation and Boltzmann transport, 5 runs (13 atoms, 7 bands): from 7 s (145 irreducible k-points) to 41 s (2,702 irreducible k-points) on 4 vCPUs (AMD EPYC), summing to 75 s.", "Together these used 1.9 vCPU-hours."]}}